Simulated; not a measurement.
{"material": "Re(0001) on PdCoO₂(01−12) (delafossite structure)", "family": "metal films on ceramics with which they would react", "design": {"metal": "Re(0001)", "substrate": "PdCoO2(01-12)"}, "interface": "Re(0001) on PdCoO₂(01−12) (delafossite structure)", "metal_structure": "hcp", "model": "A clean film on a clean face, at 0 K. It is strained to a common cell with at least six of its atoms to a layer, and never to a smaller one or a multiple of that, even where the two lattices match, so it usually meets the face at many different sites. The work of adhesion is the work to part them, or twice the metal's surface energy if that is less. The contact angle follows from it by the Young–Dupré equation.", "method": "r²SCAN+rVV10 with PAW at 450 eV, in the DFT code. The learned potential PET-MAD searched for the face's reconstruction and the film's placing, and DFT relaxed the lowest that it found, with the ceramic's lower half held and the film's outer layers rigid. There is no dipole correction. Each material's crystal and surface energy, and an insulator's band edges, were calculated once beforehand, and aren't among this design's timed runs.", "check_against_measurements": {"summary": "This method failed its check. On 45 pairs that would react, changes in the work of adhesion were 1.3 J/m² from those of liquid drops, mostly read at second hand, where 0.45 was allowed and predicting none gives 0.94. Under half of the large changes had the right sign. The drops' works were divided by 0.78, for temperature. A real drop lies on the products of its reaction, while this film lies on the unreacted crystal. The angle was not scored, and the height and any barrier are unchecked.", "properties": {}}, "known_limit": "There is no Hubbard U, and no spin unless the metal is a magnet, so the oxide's metal ions at the cut face may be poorly described.", "work_of_adhesion_J_per_m2": 2.84, "work_to_part_J_per_m2": 2.84, "work_to_part_before_sides_relax_J_per_m2": 3.43, "work_to_part_by_PET_MAD_J_per_m2": 2.53, "given_back_as_sides_relax_J_per_m2": {"film": 0.26, "ceramic": 0.33}, "contact_angle_degrees": 97, "metal_surface_energy_J_per_m2": 3.21, "ceramic_surface_energy_mean_of_both_faces_J_per_m2": 1.72, "first_layer_above_highest_ceramic_atom_angstrom": 1.8, "first_layer_to_nearest_ceramic_atom": {"Re–O": {"least_angstrom": 2.0, "mean_angstrom": 2.62, "film_atoms": 16, "film_atoms_near_the_least": 6, "near_means_within_angstrom": 0.35}, "Re–Co": {"least_angstrom": 2.48, "mean_angstrom": 3.09, "film_atoms": 16, "film_atoms_near_the_least": 6, "near_means_within_angstrom": 0.35}, "Re–Pd": {"least_angstrom": 2.7, "mean_angstrom": 3.11, "film_atoms": 16, "film_atoms_near_the_least": 10, "near_means_within_angstrom": 0.35}}, "in_the_top_angstrom_of_a_cell_of_the_bare_face": "2 O, 1 Co and 1 Pd", "area_angstrom2": 103.4, "film_principal_strains": [0.051, -0.0626], "angle_as_laid_between_film_shortest_in_plane_bond_and_face_shortest_repeat_degrees": 23.5, "k_mesh": [3, 3, 1], "crystals": ["PdCoO₂ is indexed in R-3m, with a = 2.814 Å, c = 17.721 Å, as DFT relaxed it. It started from the Materials Project's entry mp-18919, which PET-MAD relaxed first."], "structure_relaxed_by_PET_MAD": {"cell_angstrom": [[8.441, 6.126, 0.0], [-8.441, 6.126, 0.0], [0.0, 0.0, 27.743]], "elements": ["O", "O", "O", "O", "O", "O", "Co", "Co", "Co", "Co", "Co", "Co", "Pd", "Pd", "Pd", "Pd", "Pd", "Pd", "O", "O", "O", "O", "O", "O", "O", "O", "O", "O", "O", "O", "Co", "Co", "Co", "Co", "Co", "Co", "Pd", "Pd", "Pd", "Pd", "Pd", "Pd", "O", "O", "O", "O", "O", "O", "O", "O", "O", "O", "O", "O", "Co", "Co", "Co", "Co", "Co", "Co", "Pd", "Pd", "Pd", "Pd", "Pd", "Pd", "O", "O", "O", "O", "O", "O", "O", "O", "O", "O", "O", "O", "Co", "Co", "Co", "Co", "Co", "Co", "Pd", "Pd", "Pd", "Pd", "Pd", "Pd", "O", "O", "O", "O", "O", "O", "Re", "Re", "Re", "Re", "Re", "Re", "Re", "Re", "Re", "Re", "Re", "Re", "Re", "Re", "Re", "Re", "Re", "Re", "Re", "Re", "Re", "Re", "Re", "Re", "Re", "Re", "Re", "Re", "Re", "Re", "Re", "Re", "Re", "Re", "Re", "Re", "Re", "Re", "Re", "Re", "Re", "Re", "Re", "Re", "Re", "Re", "Re", "Re", "Re", "Re", "Re", "Re", "Re", "Re", "Re", "Re", "Re", "Re", "Re", "Re", "Re", "Re", "Re", "Re"], "positions_angstrom": [[2.814, 3.186, 5.5], [-2.814, 9.313, 5.5], [-0.0, 3.186, 5.5], [-0.0, 9.313, 5.5], [2.814, 9.313, 5.5], [-2.814, 3.186, 5.5], [4.22, 4.24, 6.032], [-1.407, 10.366, 6.032], [1.406, 4.24, 6.032], [1.406, 10.366, 6.032], [-4.221, 4.24, 6.032], [-1.407, 4.24, 6.032], [-5.628, 7.431, 6.061], [-2.814, 7.431, 6.061], [-0.001, 1.305, 6.061], [-0.001, 7.431, 6.061], [2.813, 7.431, 6.061], [5.627, 7.431, 6.061], [2.813, 5.458, 6.496], [5.627, 5.458, 6.496], [-0.0, 5.458, 6.496], [-0.0, 11.585, 6.496], [-5.628, 5.458, 6.496], [-2.814, 5.458, 6.496], [4.22, 3.857, 7.834], [-1.407, 9.984, 7.834], [1.407, 3.857, 7.834], [1.407, 9.984, 7.834], [-4.221, 3.857, 7.834], [-1.407, 3.857, 7.834], [2.814, 5.002, 8.335], [5.627, 5.002, 8.335], [-0.0, 5.002, 8.335], [-0.0, 11.128, 8.335], [-5.628, 5.002, 8.335], [-2.814, 5.002, 8.335], [-4.221, 8.062, 8.358], [-1.407, 8.062, 8.358], [1.406, 1.936, 8.358], [1.406, 8.062, 8.358], [4.22, 8.062, 8.358], [-1.407, 1.936, 8.358], [-4.221, 6.143, 8.875], [-1.407, 6.143, 8.875], [-7.034, 6.143, 8.875], [1.407, 6.143, 8.875], [4.22, 6.143, 8.875], [7.034, 6.143, 8.875], [2.813, 4.526, 10.18], [5.625, 4.521, 10.167], [0.001, 4.534, 10.188], [-0.002, 10.644, 10.165], [-5.62, 4.522, 10.175], [-2.81, 4.537, 10.184], [4.223, 5.664, 10.707], [7.031, 5.655, 10.69], [1.409, 5.673, 10.728], [-7.039, 5.647, 10.708], [-4.221, 5.674, 10.713], [-1.406, 5.679, 10.735], [2.807, 2.59, 10.695], [-2.811, 8.722, 10.712], [0.007, 2.595, 10.701], [-0.006, 8.714, 10.687], [2.826, 8.717, 10.712], [-2.808, 2.603, 10.691], [-5.643, 6.796, 11.246], [-2.813, 6.816, 11.275], [-0.005, 0.664, 11.231], [0.0, 6.818, 11.244], [2.829, 6.804, 11.279], [5.632, 6.809, 11.211], [4.263, 5.164, 12.528], [7.02, 5.134, 12.51], [1.419, 5.181, 12.566], [-7.058, 5.112, 12.528], [-4.233, 5.193, 12.542], [-1.414, 5.212, 12.592], [-5.68, 6.236, 13.133], [-2.867, 6.272, 13.188], [-0.023, 0.084, 13.103], [0.019, 6.258, 13.178], [2.866, 6.227, 13.178], [5.666, 6.265, 13.089], [4.202, 3.239, 13.059], [-1.439, 9.355, 13.118], [1.423, 3.23, 13.095], [1.402, 9.296, 13.078], [-4.191, 3.256, 13.077], [-1.367, 3.248, 13.07], [-4.333, 7.428, 13.635], [-1.376, 7.396, 13.847], [1.343, 1.211, 13.607], [1.479, 7.344, 13.673], [4.303, 7.36, 13.776], [-1.39, 1.268, 13.58], [1.713, 9.919, 15.676], [3.907, 11.287, 15.484], [1.205, 12.599, 15.409], [-1.434, 13.693, 15.584], [-4.116, 14.782, 15.598], [5.978, 12.943, 15.668], [3.474, 14.045, 15.518], [0.635, 15.267, 15.677], [-2.026, 16.34, 15.58], [8.021, 14.525, 15.552], [5.434, 15.725, 15.685], [2.78, 16.705, 15.517], [0.085, 17.819, 15.62], [7.61, 17.15, 15.509], [4.768, 18.296, 15.476], [2.106, 19.432, 15.588], [3.326, 9.899, 17.772], [5.39, 11.454, 17.756], [2.771, 12.564, 17.61], [0.122, 13.709, 17.727], [-2.529, 14.872, 17.716], [7.531, 12.958, 17.765], [4.841, 14.145, 17.742], [2.241, 15.25, 17.768], [-0.436, 16.398, 17.813], [9.621, 14.514, 17.747], [7.037, 15.622, 17.764], [4.297, 16.832, 17.765], [1.703, 17.938, 17.711], [0.627, 11.089, 17.772], [-2.017, 12.183, 17.641], [3.797, 19.477, 17.789], [1.709, 9.829, 20.018], [3.819, 11.36, 20.018], [1.181, 12.509, 20.018], [-1.457, 13.658, 20.018], [-4.095, 14.806, 20.018], [5.929, 12.892, 20.018], [3.291, 14.04, 20.018], [0.654, 15.189, 20.018], [-1.984, 16.338, 20.018], [8.04, 14.423, 20.018], [5.402, 15.572, 20.018], [2.764, 16.721, 20.018], [0.126, 17.869, 20.018], [7.512, 17.104, 20.018], [4.874, 18.252, 20.018], [2.236, 19.401, 20.018], [3.291, 9.956, 22.243], [5.402, 11.488, 22.243], [2.764, 12.636, 22.243], [0.126, 13.785, 22.243], [-2.512, 14.934, 22.243], [7.512, 13.019, 22.243], [4.874, 14.168, 22.243], [2.236, 15.317, 22.243], [-0.402, 16.466, 22.243], [9.622, 14.551, 22.243], [6.984, 15.7, 22.243], [4.346, 16.848, 22.243], [1.709, 17.997, 22.243], [0.654, 11.105, 22.243], [-1.984, 12.254, 22.243], [3.819, 19.529, 22.243]]}, "structure_relaxed_by_DFT": {"cell_angstrom": [[8.441, 6.126, 0.0], [-8.441, 6.126, 0.0], [0.0, 0.0, 27.743]], "elements": ["O", "O", "O", "O", "O", "O", "Co", "Co", "Co", "Co", "Co", "Co", "Pd", "Pd", "Pd", "Pd", "Pd", "Pd", "O", "O", "O", "O", "O", "O", "O", "O", "O", "O", "O", "O", "Co", "Co", "Co", "Co", "Co", "Co", "Pd", "Pd", "Pd", "Pd", "Pd", "Pd", "O", "O", "O", "O", "O", "O", "O", "O", "O", "O", "O", "O", "Co", "Co", "Co", "Co", "Co", "Co", "Pd", "Pd", "Pd", "Pd", "Pd", "Pd", "O", "O", "O", "O", "O", "O", "O", "O", "O", "O", "O", "O", "Co", "Co", "Co", "Co", "Co", "Co", "Pd", "Pd", "Pd", "Pd", "Pd", "Pd", "O", "O", "O", "O", "O", "O", "Re", "Re", "Re", "Re", "Re", "Re", "Re", "Re", "Re", "Re", "Re", "Re", "Re", "Re", "Re", "Re", "Re", "Re", "Re", "Re", "Re", "Re", "Re", "Re", "Re", "Re", "Re", "Re", "Re", "Re", "Re", "Re", "Re", "Re", "Re", "Re", "Re", "Re", "Re", "Re", "Re", "Re", "Re", "Re", "Re", "Re", "Re", "Re", "Re", "Re", "Re", "Re", "Re", "Re", "Re", "Re", "Re", "Re", "Re", "Re", "Re", "Re", "Re", "Re"], "positions_angstrom": [[2.814, 3.186, 5.5], [-2.814, 9.313, 5.5], [-0.0, 3.186, 5.5], [-0.0, 9.313, 5.5], [2.814, 9.313, 5.5], [-2.814, 3.186, 5.5], [4.22, 4.24, 6.032], [-1.407, 10.366, 6.032], [1.406, 4.24, 6.032], [1.406, 10.366, 6.032], [-4.221, 4.24, 6.032], [-1.407, 4.24, 6.032], [-5.628, 7.431, 6.061], [-2.814, 7.431, 6.061], [-0.001, 1.305, 6.061], [-0.001, 7.431, 6.061], [2.813, 7.431, 6.061], [5.627, 7.431, 6.061], [2.813, 5.458, 6.496], [5.627, 5.458, 6.496], [-0.0, 5.458, 6.496], [-0.0, 11.585, 6.496], [-5.628, 5.458, 6.496], [-2.814, 5.458, 6.496], [4.22, 3.857, 7.834], [-1.407, 9.984, 7.834], [1.407, 3.857, 7.834], [1.407, 9.984, 7.834], [-4.221, 3.857, 7.834], [-1.407, 3.857, 7.834], [2.814, 5.002, 8.335], [5.627, 5.002, 8.335], [-0.0, 5.002, 8.335], [-0.0, 11.128, 8.335], [-5.628, 5.002, 8.335], [-2.814, 5.002, 8.335], [-4.221, 8.062, 8.358], [-1.407, 8.062, 8.358], [1.406, 1.936, 8.358], [1.406, 8.062, 8.358], [4.22, 8.062, 8.358], [-1.407, 1.936, 8.358], [-4.221, 6.143, 8.875], [-1.407, 6.143, 8.875], [-7.034, 6.143, 8.875], [1.407, 6.143, 8.875], [4.22, 6.143, 8.875], [7.034, 6.143, 8.875], [2.809, 4.514, 10.175], [5.626, 4.508, 10.163], [-0.005, 4.525, 10.178], [-0.004, 10.629, 10.157], [-5.629, 4.505, 10.167], [-2.821, 4.522, 10.177], [4.224, 5.653, 10.693], [7.038, 5.642, 10.68], [1.399, 5.665, 10.717], [-7.044, 5.639, 10.693], [-4.233, 5.656, 10.702], [-1.415, 5.672, 10.722], [2.804, 2.579, 10.684], [-2.823, 8.712, 10.707], [0.005, 2.589, 10.674], [-0.014, 8.697, 10.668], [2.819, 8.703, 10.701], [-2.82, 2.59, 10.682], [-5.65, 6.783, 11.224], [-2.831, 6.802, 11.241], [-0.004, 0.661, 11.199], [-0.01, 6.806, 11.217], [2.822, 6.788, 11.252], [5.636, 6.793, 11.194], [4.272, 5.146, 12.496], [7.048, 5.112, 12.497], [1.396, 5.177, 12.557], [-7.067, 5.106, 12.507], [-4.263, 5.158, 12.536], [-1.445, 5.202, 12.573], [-5.692, 6.253, 13.098], [-2.906, 6.286, 13.137], [-0.025, 0.102, 13.075], [-0.014, 6.285, 13.186], [2.872, 6.223, 13.129], [5.694, 6.264, 13.045], [4.184, 3.241, 13.017], [-1.434, 9.348, 13.125], [1.378, 3.251, 13.06], [1.409, 9.299, 13.03], [-4.206, 3.242, 13.085], [-1.407, 3.249, 12.986], [-4.366, 7.463, 13.576], [-1.485, 7.413, 13.734], [1.344, 1.256, 13.545], [1.491, 7.377, 13.614], [4.317, 7.347, 13.665], [-1.393, 1.319, 13.522], [1.812, 9.978, 15.645], [4.04, 11.231, 15.34], [1.162, 12.629, 15.336], [-1.502, 13.632, 15.573], [-4.129, 14.775, 15.689], [6.003, 12.987, 15.555], [3.486, 13.96, 15.555], [0.686, 15.202, 15.7], [-1.929, 16.28, 15.558], [8.08, 14.492, 15.7], [5.479, 15.722, 15.656], [2.788, 16.66, 15.396], [0.085, 17.786, 15.545], [7.621, 17.128, 15.393], [4.632, 18.315, 15.343], [2.068, 19.465, 15.555], [3.358, 9.851, 17.735], [5.414, 11.396, 17.645], [2.757, 12.473, 17.55], [0.104, 13.631, 17.704], [-2.476, 14.799, 17.723], [7.543, 12.891, 17.718], [4.868, 14.05, 17.721], [2.259, 15.177, 17.742], [-0.399, 16.341, 17.776], [9.667, 14.46, 17.751], [7.003, 15.574, 17.766], [4.279, 16.76, 17.687], [1.706, 17.9, 17.642], [0.603, 11.026, 17.671], [-2.032, 12.094, 17.57], [3.831, 19.399, 17.735], [1.712, 9.813, 19.976], [3.822, 11.344, 19.976], [1.184, 12.493, 19.976], [-1.453, 13.642, 19.976], [-4.091, 14.79, 19.976], [5.932, 12.876, 19.976], [3.295, 14.025, 19.976], [0.657, 15.173, 19.976], [-1.981, 16.322, 19.976], [8.043, 14.408, 19.976], [5.405, 15.556, 19.976], [2.767, 16.705, 19.976], [0.129, 17.854, 19.976], [7.515, 17.088, 19.976], [4.877, 18.236, 19.976], [2.24, 19.385, 19.976], [3.295, 9.94, 22.201], [5.405, 11.472, 22.201], [2.767, 12.621, 22.201], [0.129, 13.769, 22.201], [-2.509, 14.918, 22.201], [7.515, 13.004, 22.201], [4.877, 14.152, 22.201], [2.24, 15.301, 22.201], [-0.398, 16.45, 22.201], [9.625, 14.535, 22.201], [6.988, 15.684, 22.201], [4.35, 16.833, 22.201], [1.712, 17.981, 22.201], [0.657, 11.089, 22.201], [-1.981, 12.238, 22.201], [3.822, 19.513, 22.201]]}, "notes_on_the_results": {"warnings": ["By PET-MAD's energies of known phases, these two would react, by 0.08 eV an atom. This is their contact before any new phase has grown."]}, "run_times": ["search of a film's placings with PET-MAD (160 atoms): 103 s on 16 vCPUs (AMD EPYC).", "r²SCAN+rVV10 relaxation of a slab, 5 runs (64 to 160 atoms): 51 to 2,698 s each on 16 vCPUs (AMD EPYC)."]}